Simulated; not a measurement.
{"formula": "TlPrIn2I6", "space_group": "R3", "property": "electric field gradients and quadrupole couplings", "method": {"name": "r²SCAN+rVV10", "program": "our DFT code", "known_error": "In our tests on 74 crystals, 83 quadrupole couplings of various elements lay typically 10% from the measured ones, and within 25% four times in five, though small ones can be far off."}, "notes": ["The gradients are for atoms at rest. Vzz is the tensor's principal value of largest size. A coupling is the size of eQVzz/h, for the isotope's tabulated quadrupole moment Q (Stone, IAEA, INDC(NDS)-0833, 2021). A site's number counts its element's sites in the structure's order.", "Spin–orbit coupling is left out, which can move the gradients at and beside Tl, In and I. In our tests it moved some heavy elements' by next to nothing, and Bi's in Bi₂Se₃ by over half.", "We haven't compared a gradient at Tl with measurement, so the known error doesn't cover it.", "Any hyperfine field from the 4f moments of Pr is left out.", "The remaining notes are on the crystal's structure and ground state.", "Pr is calculated as trivalent, with its 4f electrons held in the core, so their moment and levels are left out. Its PAW file is pslibrary's, regenerated with an added f projector that was set by agreement with VASP.", "The gap in r²SCAN+rVV10 is usually too narrow, but the 4f levels that are left out, above all Pr's and Tb's, can really lie inside a wide gap, and make the real one narrower still.", "With spin–orbit coupling a gap in r²SCAN+rVV10 is usually too narrow, so it needn't be nearer the real one than the gap without.", "The ground state's values with spin–orbit coupling are our DFT code's without it, plus the changes that VASP finds in r²SCAN, since our DFT code can't add it with our PAW files that hold 4f electrons in the core."], "caution": "Some of these results are doubtful; see the notes after them.", "values": {"sites": {"Tl": {"Vzz_1e21_V_per_m2": 5.89, "asymmetry": 0.0}, "Pr": {"Vzz_1e21_V_per_m2": null}, "In1": {"Vzz_1e21_V_per_m2": 0.35, "asymmetry": 0.0, "isotope": "115In", "quadrupole_coupling_size_MHz": 6.48, "highest_NQR_line_MHz": 1.08}, "In2": {"Vzz_1e21_V_per_m2": 0.64, "asymmetry": 0.0, "isotope": "115In", "quadrupole_coupling_size_MHz": 11.9, "highest_NQR_line_MHz": 1.98}, "I1": {"Vzz_1e21_V_per_m2": -9.82, "asymmetry": 0.93, "Vzz_axis": "at 89° to its shortest bond (to Pr)", "isotope": "127I", "quadrupole_coupling_size_MHz": 163, "highest_NQR_line_MHz": 43.7}, "I2": {"Vzz_1e21_V_per_m2": -10.0, "asymmetry": 0.39, "Vzz_axis": "at 71° to its shortest bond (to Pr)", "isotope": "127I", "quadrupole_coupling_size_MHz": 166, "highest_NQR_line_MHz": 48.5}}}, "structure": {"cell": {"a": 8.651, "c": 21.143}, "sites": [["Tl", "3a", 0, 0, 0], ["Pr", "3a", 0, 0, 0.4842], ["In", "3a", 0, 0, 0.2764], ["In", "3a", 0, 0, 0.7952], ["I", "9b", 0.0049, 0.3892, 0.2291], ["I", "9b", 0.0448, 0.6557, 0.0563]], "relaxed_in": "r²SCAN+rVV10", "starting_structure": "a calculated one from the Alexandria database"}, "ground_state": {"method": "r²SCAN+rVV10", "program": "our DFT code", "energy_above_hull_meV_per_atom": 84, "magnetic_order_without_4f_moments": "none"}, "notes_on_the_results": {"notes": ["In 10²¹ V/m², Vzz comes out as −0.18 (asymmetry 0.00) at Pr. That isn't given as a value, since the 4f electrons are frozen as a round shell, which leaves out their own gradient.", "By Löwdin's projections, I1's p orbital along the axis of Vzz holds 1.83 electrons, and the two across it 1.73 each on average; I2's p orbital along the axis of Vzz holds 1.83 electrons, and the two across it 1.73 each on average. These counts move charge from anions to cations, so they compare only between sites with like neighbours, and to about 0.03 electron. In our tests an imbalance of under 0.2 electron followed the gradient poorly.", "Where the asymmetry is near 1, Vzz's sign and axis say little.", "The remaining notes are on the crystal's structure and ground state.", "The crystal's relaxation moved far from the starting structure.", "The ground state's band edges weren't searched for again with spin–orbit coupling, so its gap with that may be too wide."]}, "run_times": {"this_property": ["Our DFT code, r²SCAN+rVV10 single point with electric field gradients (10 atoms, 98 k-points): 24 s on 4 vCPUs (AMD EPYC).", "Our DFT code, r²SCAN+rVV10 single point (10 atoms, 98 k-points): 32 s on 4 vCPUs (AMD EPYC).", "Together these used 3.7 vCPU-minutes."]}}